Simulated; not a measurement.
{"formula": "Cs2ZnPH", "space_group": "P2_1/m", "property": "spin–orbit splittings at the band edges", "method": {"name": "r²SCAN with spin–orbit coupling", "program": "dft", "known_error": "In our tests on 11 semiconductors with no atom heavier than tellurium, r²SCAN's split-off energies were typically 5% under the measured ones (in Carrier and Wei, arXiv:cond-mat/0403409), while its gaps are usually too narrow, and its spin splittings have had only one test against measurement (Sakano et al., arXiv:1205.3005)."}, "notes": ["The bands, and so the gap, were made self-consistent with spin–orbit coupling, with no atom moved.", "The crystal has an inversion, which with time reversal keeps every level twofold, so no band's spins are split.", "Coordinates of k are in the reciprocal axes of the conventional cell.", "The remaining notes are on the crystal's structure and ground state.", "The gap in r²SCAN+rVV10 is typically 20 to 30% too narrow, by our tests."], "structure": {"cell": {"a": 7.448, "b": 4.078, "c": 10.261, "beta": 110.11}, "sites": [["Cs", "2e", 0.1833, 0.25, 0.4076], ["Cs", "2e", 0.2124, 0.25, 0.9441], ["Zn", "2e", 0.5342, 0.25, 0.7531], ["P", "2e", 0.624, 0.25, 0.2825], ["H", "2e", 0.776, 0.25, 0.8169]], "relaxed_in": "r²SCAN+rVV10", "starting_structure": "a calculated one from the Alexandria database"}, "values": {"r²SCAN_gap_without_the_coupling_eV": 1.8, "r²SCAN_gap_with_the_coupling_eV": 1.79, "valence_top_at": "near k = (0.15, 0, 0.38)", "conduction_bottom_at": "near k = (0.5, 0.47, −0.5)", "valence_spin_splitting_meV": 0, "valence_spin_splitting_coefficient_α_eV_Å": 0, "conduction_spin_splitting_meV": 0, "conduction_spin_splitting_coefficient_α_eV_Å": 0}, "ground_state": {"method": "r²SCAN+rVV10", "program": "dft", "energy_above_hull_meV_per_atom": 28, "magnetic_order": "none"}, "notes_on_the_results": {"notes": ["Without the coupling, neither edge is a threefold level that lies clear of the other bands, so no split-off energy is given."]}, "run_times": {"this_property": ["r²SCAN single point, 2 runs (10 atoms): 10 s (36 k-points) and 19 s (140 k-points) on 4 vCPUs (Intel Xeon).", "r²SCAN single point with band energies (10 atoms, 36 k-points, bands at 83 k-points): 12 s on 16 vCPUs (Intel Xeon).", "r²SCAN single point with band energies, 2 runs (10 atoms, 36 k-points): 9 s (bands at 9 k-points) and 23 s (bands at 47 k-points) on 4 vCPUs (Intel Xeon).", "r²SCAN+SOC single point with band energies (10 atoms, 36 k-points, with a search for the band edges over many further k-points): 15 s on 16 vCPUs (Intel Xeon).", "Together these used 11 vCPU-minutes."]}}